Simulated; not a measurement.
{"formula": "Bi2TeO6", "space_group": "P2_1/c", "property": "point defect", "of": {"defect": "N on O's site", "site": ["O", "4e", 0.3117, 0.1455, 0.0067]}, "method": {"name": "r²SCAN supercell at one k-point, searched from several starting structures in PBEsol, corrected for its size, and set against HSE06's band edges", "program": "VASP 6.6.1, with our DFT code for the band edges and the permittivity, and pydefect 0.10.1 for the correction", "known_error": "Twenty-four acceptors' levels were 0.26 eV from measured ones on average, and mostly too deep; formation energies were 0.5 eV off for Schottky and Frenkel pairs, nearly all in halides, and a like calculation of neutral oxygen vacancies was 0.8 eV off."}, "notes": ["The band edges are HSE06's, by our DFT code, 4.9 eV apart. Aligned by the mean electrostatic potential, HSE06's valence-band top lies 0.60 eV below r²SCAN's, and its conduction-band bottom 0.28 eV above r²SCAN's, whose gap is 4.04 eV with the supercell's settings. These values leave out spin–orbit coupling, which narrows the ground state's gap by 0.40 eV. Unless it is said below, a deep level stays put while those edges move, so its depth changes by that edge's shift.", "Only the nearest neighbours are listed, so longer bonds may be left out.", "The remaining notes are on the crystal's structure and ground state.", "With spin–orbit coupling a gap in r²SCAN is usually too narrow, so it needn't be nearer the real one than the gap without."], "caution": "Some of these results are doubtful; see the notes after them.", "values": {"stable_charges": null, "transition_levels": null, "formation_energy_with_fermi_level_at_valence_band_top_eV": null, "formation_energy_with_fermi_level_in_mid_gap_eV": null}, "structure": {"cell": {"a": 5.453, "b": 6.813, "c": 9.426, "beta": 123.48}, "sites": [["Bi", "4e", 0.2901, 0.1055, 0.7693], ["Te", "2a", 0, 0, 0], ["O", "4e", 0.1354, 0.0913, 0.2248], ["O", "4e", 0.2648, 0.7799, 0.0977], ["O", "4e", 0.3117, 0.1455, 0.0067]], "relaxed_in": "r²SCAN", "starting_structure": "a calculated one from the Open Quantum Materials Database"}, "ground_state": {"method": "r²SCAN", "program": "our DFT code", "energy_above_hull_meV_per_atom": 27, "magnetic_order": "none"}, "notes_on_the_results": {"notes": ["Charges from +3 to −1 were calculated, in a supercell of 72 atoms whose images lie 10.9 Å apart. There, at one mean-value k-point, away from Γ, VASP relaxed 16 defect structures with PBEsol, and then, with r²SCAN, the best at each charge that the defect held. A relaxation stops, often at its first step in the second functional, once it is predicted to gain under 4 meV more in the first or 8 meV in the second, and that gain is counted. One that runs out of steps may have up to 50 meV left. The size correction (after Kumagai and Oba) uses a static permittivity of 11.3 to 17.4 by axis. Of three sites it is on the one that is lowest at a charge of −1, by 0.32 and 0.53 eV in PBEsol. Its other charges were started only there, and on another site its levels may differ.", "The defect's levels aren't settled, since at a charge of +3 the whole cell rearranged. Started from the same rearrangement, the perfect supercell gains nothing that matters in PBEsol, so the rearrangement is the defect's own, and reaches too far for this cell.", "The study goes on without counting those runs of the defect, so none of the numbers below is settled. That leaves no calculated state at a charge of +3, though one there may be stable. It may lie far lower, so any formation energy below may be far too high, and any charge beyond those that were calculated is a guess. As the Fermi level rises through the gap, the defect's charge goes from +2 to 0, then −1. (+2/0) lies 1.23 eV above the valence-band top and 3.69 eV below the conduction-band bottom. It takes more than one electron at once (negative U), and there the charge +1 lies 0.14 eV higher. (0/−1) lies 1.68 eV above the valence-band top and 3.23 eV below the conduction-band bottom. A missing state could only deepen the acceptor level.", "At a charge of −1, it has 1 Te at 1.97 Å and 2 Bi at 2.22 to 2.40 Å, where O had 1 Te at 1.94 Å and 1 Bi at 2.19 Å. At a charge of 0, with one unpaired electron and 69% of the atoms' spin on one N, it has 1 Te at 2.02 Å and 2 Bi at 2.27 to 2.53 Å, where O had 1 Te at 1.94 Å and 2 Bi at 2.19 to 2.65 Å. At a charge of +2, with one unpaired electron and 84% of the atoms' spin on one N and one O, it has 1 O at 1.29 Å, 1 Te at 2.08 Å and 1 Bi at 2.39 Å, where O had 1 Te at 1.94 Å and 1 Bi at 2.19 Å, and one O atom has moved 2.0 Å towards the defect's site.", "Formation energy, not settled: 4.62 eV with the Fermi level in mid-gap (2.95 eV at the valence-band top and 2.16 eV at the conduction-band bottom), with chemical potentials, counted from the elements at 0 K, of −1.03 eV for N and −0.13 eV for O, in equilibrium with N₂ gas at 1000 K and 1 bar, solid TeO₃ from the Materials Project, solid Bi₆Te₂O₁₅ and solid BiTeO₄ from the Materials Project. By these energies the crystal can't form from O₂ at 1000 K and 1 bar (−1.10 eV for O), so, of the growths that its competing phases allow, the one that needs the least of that gas is taken, whether or not it is the best. These energies put the crystal 3 meV per atom above its competing phases of other formulas, which is within the functional's error, so it is taken as level with them, which narrows the chemical potentials' range or fixes them.", "At a charge of 0 the defect can capture an electron from the conduction-band bottom, which frees 3.23 eV. Its luminescence isn't settled, since its levels aren't, so these numbers are only for information. The atoms then move, by 5.5 amu^½ Å in mass-weighted distance, and give 1.21 eV to phonons, so the emission peaks at 2.02 eV. Of that relaxation, 0.35 eV is the correction for the cell's size, mostly for the ions' polarisation beyond it. The motion and its forces are only those within the cell. By the forces that set off that motion, the phonons' mean energy is 45 meV, and so the Huang–Rhys factor is 27. That makes the band 0.55 eV wide at half its height in the cold, and 0.66 eV at 300 K. The two states' parabolas cross 0.84 eV up, which is the classical barrier to capture without light. Any error in HSE06's gap passes into these energies.", "At a charge of +3 at least one starting structure didn't settle, or rearranged the whole cell, and is left out.", "These further numbers aren't settled. A state at a charge of +3 isn't counted, since the whole cell rearranged. If it is counted, then by r²SCAN's own states, at +3, +2, +1, 0 and −1, the uncounted state at a charge of +3 misses being stable by 1.79 eV. A carrier in a wide orbital is counted from its band edge there, and moves with it from r²SCAN to HSE06. The energy of so spread a hole depends on the cell. At its one k-point, the perfect crystal's highest filled level lies 0.00 eV below the valence-band top.", "The remaining notes are on the crystal's structure and ground state.", "The crystal's relaxation moved far from the starting structure.", "The crystal lies 27 meV per atom above another structure of this formula, one from our own calculations in space group P2_1/c too but with its atoms arranged differently.", "Another structure of this formula, one from the Materials Project in space group Cmce, lies 19 meV per atom below the crystal.", "Without spin–orbit coupling, a wide gap in r²SCAN of an oxide of Bi is typically within about 10% of the measured edge of absorption."]}, "run_times": {"this_property": ["Our DFT code, r²SCAN single point (18 atoms, 36 k-points): 10 s on 4 vCPUs (AMD EPYC).", "Our DFT code, HSE06 single point with band energies (18 atoms, 24 k-points, bands at 3 k-points): 87 s on 16 vCPUs (AMD EPYC).", "Our DFT code, r²SCAN single point with band energies (18 atoms, 72 k-points, bands at 4 k-points): 21 s on 4 vCPUs (AMD EPYC).", "Our DFT code, r²SCAN DFPT Γ-point phonons, permittivity and Born charges with their ground state (18 atoms, 36 k-points, further k-points of its own for the field's response): 46 s on 16 vCPUs (AMD EPYC).", "pydefect, finite-size charge corrections, 19 runs: 2 to 3 s each on 4 vCPUs, summing to 44 s.", "Its runs, timed or not, include those on the perfect crystal, and any on an element, but not those behind its hull of competing phases."]}}